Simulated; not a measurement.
{"formula": "Rb2K3PuO6", "space_group": "C2/m", "property": "effective masses", "method": {"name": "r²SCAN without spin–orbit coupling or phonons, as the bare bands' conductivity masses, averaged over each edge's carriers at 300 K", "program": "The DFT code and BoltzTraP2 26.3.1"}, "notes": ["A carrier's mass is the harmonic mean over directions.", "The distance to the next band is the least at one k-point, among the states within 0.1 eV of the edge.", "A density-of-states mass is that of one band with both spins which would hold as many carriers.", "The moments are held in their order, which a real crystal may have lost at 300 K. Another order, even of nearly the same energy, can halve or double a heavy mass.", "Values are capped at 50 mₑ. A heavier mass is only rough, and the interpolation's noise can make it far too light.", "In reality an actinide's 5f bands are much changed by spin–orbit coupling and by correlation, which are left out, so the figures for any edge that is made of them are only a rough guide.", "Coordinates of k are in the reciprocal axes of the conventional cell.", "The remaining notes are on the crystal's structure and ground state.", "A partly filled 5f shell has several states in r²SCAN, and a calculation can end in one that is up to 0.1 eV per atom above the lowest, with another gap and another ranking of the magnetic orders.", "r²SCAN puts the filled 5f levels of plutonium too high and the empty ones too low, so the real gap may be much wider than r²SCAN's, as it was by 1.5 to 2 eV in our tests of three dioxides.", "With spin–orbit coupling a gap in r²SCAN is usually too narrow, so it needn't be nearer the real one than the gap without.", "r²SCAN can choose the wrong magnetic order, or give one to a crystal that really has none."], "caution": "Some of these results are doubtful; see the notes after them.", "values": {"electron_mass_mₑ": 30, "electron_masses_by_direction_mₑ": {"at 4° from [10−1]": 19, "at 8° from [101]": 31, "along b": "over 50"}, "electron_density_of_states_mass_mₑ": 15, "effective_density_of_conduction_states_at_300_K_per_cm3": 1.4e+21, "conduction_bottom_at": "zone-boundary point k = (0, 1, 0)", "distance_to_the_next_conduction_band_of_its_spin_eV": 0.0, "distance_to_the_conduction_bottom_of_the_other_spin_eV": 0.17, "hole_mass_mₑ": 9.5, "hole_masses_by_direction_mₑ": {"along b": 7.2, "at 8° from a": 7.5, "at 8° from the normal to the ab plane": 23}, "hole_density_of_states_mass_mₑ": 8.3, "effective_density_of_valence_states_at_300_K_per_cm3": 6e+20, "valence_top_at": "zone-boundary point k = (0, 0, 0.5)", "distance_to_the_next_valence_band_of_its_spin_eV": 0.0, "distance_to_the_valence_top_of_the_other_spin_eV": 0.08}, "structure": {"cell": {"a": 6.741, "b": 11.561, "c": 6.341, "beta": 111.76}, "sites": [["Rb", "4g", 0, 0.1668, 0], ["K", "2c", 0, 0, 0.5], ["K", "4h", 0, 0.3377, 0.5], ["Pu", "2b", 0, 0.5, 0], ["O", "4i", 0.322, 0, 0.1923], ["O", "8j", 0.1901, 0.3765, 0.2047]], "relaxed_in": "r²SCAN", "starting_structure": "a calculated one from the Alexandria database"}, "ground_state": {"method": "r²SCAN", "program": "dft", "energy_above_hull_meV_per_atom": 11, "magnetic_order": "ferromagnetic", "kind_of_order_is_decided_in_this_method": false}, "notes_on_the_results": {"notes": ["Electrons, whose edge lies at the zone-boundary point k = (0, 1, 0): 18.8 mₑ at 4° from [10−1], 30.8 at 8° from [101] and 71 along b, with a harmonic mean of 30.1. Their density-of-states mass, that of one band with both spins which would hold as many carriers as all their valleys do, is 14.7 mₑ. At the edge's own wavevector, the next band of its spin lies 0.10 eV higher. Among the states within 0.1 eV of the edge, that vertical distance falls to zero. The other spin's edge lies about 0.17 eV higher.", "HSE06 puts the valence top near k = (0.33, 0.33, 0.25), so the holes' masses may differ from these.", "The remaining notes are on the crystal's structure and ground state.", "The ground state's moments on plutonium are the spins alone, without the orbital moments that spin–orbit coupling brings. The real moments on plutonium, and their order, may be quite different, or they may vanish.", "The magnetic order is undecided, since the lowest states are too close to rank with confidence."], "on_the_method": {"known_error": "We have no test on magnets or on bands as narrow as its electrons' and holes', whose masses depend strongly on the functional, and whose real carriers often hop as small polarons."}}, "run_times": {"this_property": ["r²SCAN single point with band energies, 6 runs (12 atoms, 180 k-points, spin-polarised): from 21 s (bands at 9 k-points) to 62 s (bands at 320 k-points) on 16 vCPUs (Intel Xeon), summing to 3.9 min.", "BoltzTraP2, band interpolation and Boltzmann transport (12 atoms, 21 bands, 345 irreducible k-points): 13 s on 4 vCPUs (Intel Xeon).", "Together these used 63 vCPU-minutes."]}}